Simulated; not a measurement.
{"material": "R-3c Ga₂O₃(01-12) on Im-3m Ta(100)", "what": "A dielectric film's permittivity, and the inverse capacitance of its ideal interface, calculated in r²SCAN+rVV10", "check_against_measurements": "The interface capacitance from this method failed its check against measurements, so it is only an ideal, abrupt interface's and shouldn't be taken for a real device's. On six measured capacitors it did worse than guessing, being about 60 m²/F too low for two of amorphous Al₂O₃, for which sapphire stood in, and from 7 too low to 9 too high for the others. The permittivities were far better than guessing, but also missed the bars that were set beforehand: the static one through a few crystals with soft modes, and the electronic one narrowly.", "cell": {"method": "Both lattices are from r²SCAN+rVV10 in VASP, and the electrode is strained to fit the film. This is the pair's smallest fit, whose faces needn't be those that would grow. The learned potential PET-MAD, with D3's dispersion, relaxed 32 placings and chose the endings and how the two lie. r²SCAN+rVV10 in our DFT code then relaxed the stack to 0.01 eV/Å, within any symmetry that it nearly had, and with the electrode's last 3 Å held where that potential left it. The DFT runs have no spin. It wasn't searched for unstable modes, and nothing tests whether the two would react.", "film": {"bulk_lattice_lengths_A": [4.985, 4.985, 13.421], "atoms": 120, "thickness_between_outer_atoms_A": 20.6, "plane_at_the_interface_before_relaxing": "4 Ga and 4 O"}, "electrode": {"bulk_lattice_lengths_A": [3.294, 3.294, 3.294], "atoms": 30, "thickness_between_outer_atoms_A": 8.3, "plane_at_the_interface_before_relaxing": "5 Ta", "strain_in_the_plane": "+2.1% and −4.3%"}, "shortest_distance_across": "2.04 Å, from the electrode's Ta to the film's O"}, "with_frozen_ions": {"method": "r²SCAN+rVV10, with electrons and then holes drawn in by a charged sheet over the film. The ions are frozen.", "program": "our DFT code", "no_value": "The gate changed the filling of the film's own levels by more than our limit, which is 2% of the added carriers, with both electrons and holes. That says nothing of a real stack's leakage, since this functional's gaps are too narrow and the levels may belong to the film's cut faces."}, "bulk_crystal": {"method": "The dielectric response of the film's bulk crystal in r²SCAN+rVV10, along the film's normal, at 0 K and in a fixed cell", "program": "our DFT code", "known_error": "Against measurements, the electronic value was 5% too high on average (41 crystals). The static one was a median of 5% off (43), but up to 60% too high where a mode is soft, and over three times too high in rutile.", "pressure_at_this_lattice_GPa": -1.2, "static_permittivity": 13.9, "electronic_permittivity": 4.04}, "structure": {"about": "As relaxed above. The first 120 atoms are the film's.", "cell_in_the_plane_A": [[4.985, 5.32], [-4.985, 5.32]], "symbols": "O O Ga Ga O O Ga Ga O O O O Ga Ga O O Ga Ga O O O O Ga Ga O O Ga Ga O O O O Ga Ga O O Ga Ga O O O O Ga Ga O O Ga Ga O O O O Ga Ga O O Ga Ga O O O O Ga Ga O O Ga Ga O O O O Ga Ga O O Ga Ga O O O O Ga Ga O O Ga Ga O O O O Ga Ga O O Ga Ga O O O O Ga Ga O O Ga Ga O O O O Ga Ga O O Ga Ga O O Ta Ta Ta Ta Ta Ta Ta Ta Ta Ta Ta Ta Ta Ta Ta Ta Ta Ta Ta Ta Ta Ta Ta Ta Ta Ta Ta Ta Ta Ta", "positions_A": "-1.79 6.53 36.32; -0.79 9.19 36.32; -0.20 5.64 35.91; 2.62 2.98 35.91; 1.49 4.45 35.35; 0.93 1.79 35.35; -2.57 5.94 34.54; 0.00 8.60 34.54; 4.17 5.21 34.10; -1.75 7.87 34.10; 0.72 3.44 32.76; -3.30 6.10 32.76; -2.53 8.00 32.38; -0.04 10.66 32.38; -1.02 6.80 31.61; 3.44 4.14 31.61; -0.05 8.27 30.87; -2.53 5.61 30.87; 1.69 2.19 30.53; 0.72 4.85 30.53; -1.78 5.77 29.10; -0.80 8.43 29.10; -0.04 10.33 28.77; -2.53 7.67 28.77; 1.47 3.82 28.01; 0.94 1.16 28.01; 2.45 5.29 27.25; -0.04 7.95 27.25; -0.80 9.85 26.91; -1.78 7.19 26.91; 0.72 2.79 25.49; -3.29 5.45 25.49; -2.53 7.35 25.15; -0.04 10.01 25.15; -1.02 6.16 24.39; -1.55 8.82 24.39; -0.04 7.62 23.63; 2.45 4.96 23.62; -3.29 6.87 23.29; 0.71 4.21 23.29; 3.21 5.12 21.87; -0.79 7.78 21.87; -0.04 9.68 21.53; -2.53 7.03 21.54; 1.49 3.20 20.79; -4.05 5.83 20.77; 2.47 4.64 19.99; -0.06 7.31 19.97; -0.78 9.21 19.67; -1.80 6.54 19.69; 0.72 2.20 18.33; 1.71 4.83 18.12; -2.68 6.68 17.94; 0.01 9.37 17.89; -1.06 5.42 17.35; -1.56 8.14 17.34; -0.33 6.87 16.50; 2.67 4.32 16.38; -3.33 6.58 15.89; 0.48 3.61 15.80; 3.20 6.53 36.32; -0.79 3.87 36.32; -0.20 0.32 35.91; -2.37 2.98 35.91; -3.50 4.45 35.35; 0.93 7.11 35.35; 2.42 5.94 34.54; 0.00 3.28 34.54; -0.82 5.21 34.10; -1.75 2.55 34.10; 0.72 8.76 32.76; 1.69 6.10 32.76; 2.45 8.00 32.38; -0.04 5.34 32.38; -1.02 1.48 31.61; -1.55 4.14 31.61; -0.05 2.95 30.87; 2.46 5.61 30.87; 1.69 7.51 30.53; -4.26 4.85 30.53; 3.21 5.77 29.10; -0.80 3.11 29.10; -0.04 5.01 28.77; 2.45 7.67 28.77; -3.51 3.82 28.01; 0.94 6.48 28.01; -2.53 5.29 27.25; -0.04 2.63 27.25; -0.80 4.53 26.91; 3.21 7.19 26.91; 0.72 8.11 25.49; 1.70 5.45 25.49; 2.45 7.35 25.15; -0.04 4.69 25.15; 3.96 6.16 24.39; -1.55 3.49 24.39; -0.04 2.30 23.63; -2.53 4.96 23.63; 1.69 6.86 23.28; 0.72 9.52 23.29; -1.77 5.12 21.88; -0.80 2.45 21.87; -0.04 4.37 21.53; 2.44 7.02 21.53; 1.48 8.49 20.74; 0.93 5.83 20.72; -2.52 4.65 20.01; -0.06 1.97 20.05; -0.80 3.88 19.71; 3.20 6.52 19.68; 0.73 7.46 18.17; -3.29 4.81 18.21; 2.46 6.69 17.91; 0.00 3.95 17.97; 4.00 5.53 17.18; -1.50 2.79 17.25; -0.23 1.71 15.99; -2.34 4.19 16.35; 1.85 6.57 15.76; 0.73 9.11 15.86; 0.29 1.92 6.00; -0.71 4.05 7.48; 0.29 1.92 9.14; -0.71 4.06 10.86; 0.23 1.89 12.54; -0.66 4.13 14.17; -1.70 6.18 6.00; 2.29 2.99 7.48; -1.71 6.18 9.14; 2.27 2.94 10.87; -1.64 6.24 12.53; 2.12 2.89 14.25; -0.71 9.37 6.00; 3.28 6.18 7.48; -0.70 9.37 9.14; 3.29 6.16 10.86; -0.72 9.35 12.50; 3.02 6.00 14.19; -2.70 2.99 6.00; -3.70 5.12 7.48; -2.69 2.99 9.14; -3.69 5.14 10.88; -2.67 3.01 12.47; -3.57 5.11 14.27; 1.29 5.12 6.00; 0.29 7.24 7.48; 1.29 5.11 9.14; 0.29 7.28 10.84; 1.26 5.09 12.44; 0.57 7.52 14.29"}, "run_times": ["structure search with the learned potential PET-MAD and D3 (150 atoms): 332 s on 16 vCPUs (Intel Xeon).", "r²SCAN+rVV10 relaxation of the stack in our DFT code (150 atoms): 409 s on 32 vCPUs (AMD EPYC).", "r²SCAN+rVV10 gating of the stack with frozen ions in our DFT code, 2 runs (150 atoms): 650 to 694 s each on 32 vCPUs (AMD EPYC).", "r²SCAN+rVV10 dielectric response of the bulk crystal in our DFT code (10 atoms): 63 s on 16 vCPUs (AMD EPYC)."]}